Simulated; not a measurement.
{"formula": "MnFe2SnC", "space_group": "C2/m", "property": "magnetocrystalline anisotropy and orbital moments", "method": {"name": "r²SCAN with spin–orbit coupling, in the projected form, by second variation, summed by tetrahedra, without the spins' canting", "program": "dft", "known_error": "On 20 ferromagnetic metals in our tests, given their measured structures and orders, it had the measured easy direction for 16 and the anisotropy constant within a factor of two for 10, but another order can reverse its sign. r²SCAN has no unique form for spins that can tilt. On 60 random magnets with small cells, in the DFT code but with smearing, older PAW data and coarser k-meshes, the spin–orbit part in its multicollinear form, which we trust less, differed from the projected form's by a median of 21%, and had the other sign for 6."}, "notes": ["An element's sites are numbered as they come in the structure.", "The remaining notes are on the crystal's structure and ground state.", "r²SCAN puts the magnetic metals Cr, Fe and Co too low in energy beside many of their compounds, so one that has been made can seem unstable, most of all where that element is among its competing phases. r²SCAN puts grey tin, the reference for Sn, about 0.1 eV per atom too far below white tin, the metal (against the real difference in Mehl et al., arXiv:2010.07168). So a metal's formation energy can be about 0.1 eV too high for each Sn atom, as our fit to measured intermetallics also finds, with a wide scatter. That changes its energy above the hull only where elemental Sn is a competing phase.", "r²SCAN can give a metal moments that are too large, or that the real one lacks, and can choose the wrong order."], "values": {"anisotropy_constant_MJ_per_m3": 0.8, "anisotropy_energy_meV_per_magnetic_atom": 0.11, "easy_axis": "b", "hard_axis": "[−0.08 0 1]", "direction_is_clear_of_the_k_point_error": true, "orbital_moments_μB": {"spins along b": {"Mn": 0.023, "Fe": 0.069}, "spins along [1 0 0.23]": {"Mn": 0.017, "Fe": 0.061}}}, "structure": {"cell": {"a": 5.652, "b": 5.543, "c": 4.038, "beta": 93.14}, "sites": [["Mn", "2a", 0, 0, 0], ["Fe", "4f", 0.25, 0.25, 0.5], ["Sn", "2b", 0, 0.5, 0], ["C", "2c", 0, 0, 0.5]], "relaxed_in": "r²SCAN", "starting_structure": "a calculated one from the Alexandria database"}, "ground_state": {"method": "r²SCAN", "program": "dft", "energy_above_hull_meV_per_atom": 90, "magnetic_order": "antiferromagnetic"}, "notes_on_the_results": {"notes": ["In the calculated order, spins are parallel out to 2.77 Å, and opposed in all of the Fe–Fe pairs at 2.83 Å and in all of the Fe–Mn pairs at 2.88 Å. The real crystal's pattern can be another.", "Spin–orbit coupling is added to the collinear state by second variation. In r²SCAN the spin moments within atomic spheres are Mn ±2.86, Fe ±2.33 μB. The magnetic atoms are taken to be those of Mn and Fe.", "The easiest direction is b. Spins along [1 0 0.23] cost 0.105 meV per magnetic atom more, and along [−0.08 0 1], the hardest, 0.211. The barrier between the first two is K = 0.80 MJ/m³, to within about 0.01 from the k-points and how they are summed.", "In meV per magnetic atom, the energy along [1 0 0.23] less that along b is made of +0.064 from spin–orbit coupling in second variation with smearing, +0.002 from removing the smearing and +0.039 from the dipolar fields between the atoms (without a sample's shape). Half the change in each element's spin–orbit energy is Mn +0.005, Fe +0.036, Sn +0.020, C +0.000. That splits what two elements cause together equally between them, and would add up to the first part if second order were exact.", "Orbital moments are means over a site's atoms, projected on orthogonalised (Löwdin) atomic orbitals, in second variation, and positive where parallel to the atom's spin.", "The dipolar part is summed over the spin density of the run without spin–orbit coupling. It leaves out each atom's field on itself, taking an atom to be all the points that lie nearest to it. With touching spheres as the atoms, it would be +0.036 meV per magnetic atom, in place of +0.039.", "In its projected form, r²SCAN sees the spin density only along the direction that is being tested, so a tilt of the spins away from that direction has no exchange field. Symmetry lets the spins cant when they lie along some of these directions. The projected form leaves out the energy of that canting, which can exceed the whole anisotropy, and reverse its sign.", "The finest k-mesh has 2,688 points. The directions' energies are summed on it by tetrahedra, which have no smearing but converge more slowly with the k-mesh. The density, the spin and orbital moments and the elements' shares have a Gaussian smearing of 0.1 eV. The PAW data and the cutoff, of 561 eV, are the defaults of the DFT code.", "The anisotropy is for 0 K, and includes the dipolar energy. We haven't tested the orbital moments against measurements. The anisotropy belongs to the distorted crystal, and can be quite different in space group P4/mmm, with which the relaxation began.", "The remaining notes are on the crystal's structure and ground state.", "The crystal's relaxation began in space group P4/mmm with 5 atoms in the primitive cell, and didn't keep that symmetry."]}, "run_times": {"this_property": ["r²SCAN single point (10 atoms, 336 k-points, spin-polarised): 38 s on 4 vCPUs (Intel Xeon).", "NumPy and SciPy, dipolar sum over the spin density: 6 s on 4 vCPUs (Intel Xeon).", "r²SCAN single point with force-theorem magnetic anisotropy, continued from the converged state (10 atoms, 336 k-points, 2,688-point k-mesh for the non-self-consistent bands, spin-polarised): 9.1 min on 4 vCPUs (Intel Xeon).", "Together these used 39 vCPU-minutes."]}}